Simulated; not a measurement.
{"formula": "Mg5In", "space_group": "Cmmm", "property": "plasma frequency and Fermi velocity", "method": {"name": "r²SCAN", "program": "The DFT code and BoltzTraP2 26.3.1", "known_error": "In our tests on 28 metals, its plasma frequencies missed the measured ones by 13% in the median and were mostly too high, most of all in the magnets Fe and FeSn, at 1.7 and 2.6 times the measured."}, "notes": ["BoltzTraP2 interpolated the bands from 650 irreducible k-points. The sums over the Fermi surface are at 300 K, without spin–orbit coupling. The plasma frequency is Drude's, unscreened. All electrons are taken to have one mean free path λ, which isn't calculated. Correlations that make electrons heavier are left out."], "values": {"plasma_frequency_eV": 7.34, "rms_fermi_velocity_1e5_m_per_s": 11.1, "resistivity_times_mean_free_path_1e-16_ohm_m2": 10.5, "lowest_plasma_frequency_eV": 7.22, "highest_plasma_frequency_eV": 7.42, "resistivity_times_mean_free_path_along_best_axis_1e-16_ohm_m2": 10.3, "resistivity_times_mean_free_path_along_worst_axis_1e-16_ohm_m2": 10.7}, "structure": {"cell": {"a": 4.462, "b": 13.35, "c": 4.513}, "sites": [["Mg", "2a", 0, 0, 0], ["Mg", "4i", 0, 0.3338, 0], ["Mg", "4j", 0, 0.1639, 0.5], ["In", "2c", 0.5, 0, 0.5]], "relaxed_in": "r²SCAN", "starting_structure": "a calculated one from the Alexandria database"}, "ground_state": {"method": "r²SCAN", "program": "dft", "energy_above_hull_meV_per_atom": 10, "magnetic_order": "none"}, "notes_on_the_results": {"notes": ["The plasma frequency is 7.42 eV along c, 7.39 along a and 7.22 along b, with a root mean square of 7.34. On their own k-mesh, these sums have 0.38 states per eV and atom at the Fermi level.", "The resistivity times λ is 10.3 × 10⁻¹⁶ Ω m² along c, 10.4 along a and 10.7 along b, with a harmonic mean of 10.5."]}, "run_times": {"this_property": ["r²SCAN single point with band energies (6 atoms, 324 k-points, bands at 102 k-points): 13 s on 4 vCPUs (AMD EPYC).", "r²SCAN single point with band energies, 4 runs (6 atoms, 324 k-points): from 6 s to 8 s (both of those: bands at 320 k-points) on 16 vCPUs (AMD EPYC), summing to 29 s.", "BoltzTraP2, band interpolation and Boltzmann transport, 3 runs (6 atoms, 7 bands): from 9 s (261 irreducible k-points) to 11 s (650 irreducible k-points) on 4 vCPUs (AMD EPYC), summing to 30 s.", "Together these used 11 vCPU-minutes."]}}